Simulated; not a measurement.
{"formula": "Bi2Sn6Se9", "space_group": "Cmcm", "property": "spin–orbit splittings at the band edges", "method": {"name": "r²SCAN with spin–orbit coupling", "program": "dft", "known_error": "In our tests on 11 semiconductors with no atom heavier than tellurium, r²SCAN's split-off energies were typically 5% under the measured ones (in Carrier and Wei, arXiv:cond-mat/0403409), while its gaps are usually too narrow, and its spin splittings have had only one test against measurement (Sakano et al., arXiv:1205.3005)."}, "notes": ["The bands, and so the gap, were made self-consistent with spin–orbit coupling, with no atom moved.", "The remaining notes are on the crystal's structure and ground state.", "Without spin–orbit coupling, the gap in r²SCAN+rVV10 of a compound of Pb, Bi or Po can be far wider than the real one, as it is in PbTe and Bi₂Te₃.", "With spin–orbit coupling a gap in r²SCAN+rVV10 is usually too narrow, so it needn't be nearer the real one than the gap without."], "structure": {"cell": {"a": 4.186, "b": 13.859, "c": 32.403}, "sites": [["Bi", "8f", 0, 0.4548, 0.117], ["Sn", "4a", 0, 0, 0], ["Sn", "4c", 0, 0.9168, 0.25], ["Sn", "8f", 0, 0.1755, 0.1745], ["Sn", "8f", 0, 0.2679, 0.5586], ["Se", "4c", 0, 0.276, 0.25], ["Se", "8f", 0, 0.0883, 0.0844], ["Se", "8f", 0, 0.1815, 0.641], ["Se", "8f", 0, 0.3628, 0.0291], ["Se", "8f", 0, 0.46, 0.6954]], "relaxed_in": "r²SCAN+rVV10", "starting_structure": "a calculated one from the Open Quantum Materials Database"}, "values": {"r²SCAN_gap_without_the_coupling_eV": 0.23, "r²SCAN_gap_with_the_coupling_eV": 0.0}, "ground_state": {"method": "r²SCAN+rVV10", "program": "dft", "energy_above_hull_meV_per_atom": 34, "magnetic_order": "none"}, "notes_on_the_results": {"notes": ["With the coupling any gap is under 0.05 eV in this functional, so there are no band edges to tell of."]}, "run_times": {"this_property": ["r²SCAN single point (34 atoms, 20 k-points): 86 s on 4 vCPUs (AMD EPYC).", "r²SCAN single point (34 atoms, 48 k-points): 39 s on 16 vCPUs (Intel Xeon).", "r²SCAN single point with band energies, 2 runs (34 atoms, 40 k-points): 87 s (bands at 70 k-points) and 88 s (bands at 44 k-points) on 16 vCPUs (AMD EPYC).", "r²SCAN+SOC single point with band energies (34 atoms, 27 k-points, with a search for the band edges over many further k-points): 1.9 h on 16 vCPUs (AMD EPYC).", "Together these used 32 vCPU-hours."]}}